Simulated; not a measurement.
{"material": "amorphous SiO₂/largely crystalline HfO₂ with an oxide layer of 75% V and 25% W", "family": "dipole layers between amorphous silica and largely crystalline hafnia", "design": {"dopant": "W", "codopant": "V", "share": 75}, "added_cations_1e14_per_cm2": {"V": 5.44, "W": 1.81}, "method": "Learned potentials made this structure. NEP89 quenched the two films, and PET-MAD relaxed them, and then, with every mass set to 25 u, melted the middle of the stack at 5000 K, held it at 3200 K for 4.5 ps, cooled it to 1400 K in 9 ps and then to 100 K, and relaxed it. r²SCAN in our DFT code at 500 eV (PAW, Γ point, dipole correction) then relaxed it for up to 12 steps, towards 0.12 eV/Å. Atoms tagged 0 stayed where the potentials put them, and those tagged 2 moved as one body. The undoped stacks' and crystalline oxides' values were calculated beforehand in our DFT code, with the same PAW files. A threshold shift is the vacuum step of a blank, which is the same stack with a layer of HfO₂, less this stack's. Each film's order is measured by the strongest Bragg peak of its outermost 12 cations, which is 1 in a perfect crystal. With only that many atoms, even a glass has a sizeable peak by chance. They are mostly atoms that are held during the melt, so either film can be less ordered nearer the layer. A cell counts only if a chain of bonds to oxygen joins the silica to the hafnia. By our own rule, a bond is within 1.25 times the sum of two covalent radii, or 3.1 Å for Ag, Cd, Hg, Tl, Pb, Bi and Po. This test wasn't applied to the blank's cells, or to those of the check against measurements.", "check_against_measurements": {"summary": "This method missed its check against measured shifts twice. At first, against the stack with no layer, only three of La, Al, Y, Mg and Sc had the right sign, where four were asked. The blank was brought in after that, and Ti, Ta, Sr and three lanthanides were tried, the last with Y standing in for them in the melt. Differences between layers were then 0.32 V off (root mean square), where 0.25 was allowed and predicting no change gives 0.44. Against the blank, ten of the 11 shifts were too negative, and two of the three measured as positive weren't reproduced. The most negative shift was about twice the largest reported for it, and for the four new elements with negative measured shifts, differences were no better than predicting none. So the check supports a large change's direction, and not its size. Most measured doses are unknown, and two values are inferred from abstracts. The other elements, and the gap, thickness and energy, are unchecked.", "properties": {"threshold shift": {"bar": "missed, with differences between layers 0.32 V off, where 0.25 was allowed and predicting no change gives 0.44, and two of three measured positive shifts not reproduced", "least_change_taken_as_resolved": "0.75 V"}}}, "limits": "There is no silicon channel, gate metal or fixed charge, and the layer was put at the interface by hand. The potentials have no explicit long-range electrostatics. PET-MAD's energies favour large dipoles more than r²SCAN's do, so it probably exaggerates differences between layers. The slab's free faces can set its gap. The melt's height is fixed by an assumed volume for each oxide, which the added thickness mostly repeats.", "zero_of_the_shifts": "The blank only adds HfO₂ to HfO₂, which should shift nothing, yet its vacuum step lies 0.26 ± 0.05 V from that of the stack with no layer, for an unknown cause. So the zero of these shifts is unsure by about that much, and those from the blank were mostly more negative than the measured ones.", "cells": 110, "threshold_shift_V": {"mean": -0.263, "standard_error": 0.072}, "added_thickness_angstrom": {"mean": 3.794, "standard_error": 0.028}, "slab_gap_r2SCAN_plus_HSE06_opening_eV": {"mean": 2.947, "standard_error": 0.06}, "energy_per_cation_from_crystalline_oxide_eV": {"mean": -0.096, "standard_error": 0.031}, "single_cells_shifts_V": [-1.15, -0.9, -0.72, 0.05, -0.04, 0.11, 0.75, 0.37, -0.41, -0.1, 0.6, -0.81, -1.04, -0.01, -0.4, -0.4, -0.65, 0.65, -0.43, -0.31, -0.47, 0.5, 1.4, -0.14, 0.39, -0.85, -0.45, 0.45, -0.8, 0.27, -1.14, 1.61, -1.56, -1.09, -1.37, -0.75, 0.06, -1.4, 0.07, 0.72, -0.34, -0.32, 1.24, -0.01, -0.9, -2.3, 0.46, 0.1, -0.43, -1.75, -0.98, 0.44, 0.36, -1.33, -0.18, 1.09, 0.16, -1.45, -0.52, -0.84, 0.61, -0.24, 0.09, -0.98, -0.52, -0.09, -0.68, -0.25, 1.81, -0.72, -1.85, -0.17, -0.35, -0.51, -0.17, -0.16, -0.41, -0.36, 0.52, -0.97, -0.09, -0.69, -0.63, -1.88, -0.82, 0.51, 0.3, -0.52, 0.71, 0.34, 0.26, -0.5, 1.13, 0.22, -1.51, -0.4, 0.4, -0.68, 0.91, -0.44, -1.04, 0.28, 0.69, -0.42, 0.11, -0.51, -0.01, -1.33, -0.66, -0.32], "report": "Means over 110 cells, each ± its standard error. Learned potentials melted, quenched and relaxed them, and r²SCAN relaxed their middles further.\nLeft out: 9 because the gap was under 0.2 eV; 9 because no chain of bonds joined the silica to the hafnia.\nThreshold shift from the blank: −0.26 ± 0.07 V. Single cells scatter by 0.76 V, with quartiles of −0.72, −0.33 and +0.27 V.\nThat is a dipole of −0.10 ± 0.03 D for each added cation, counted positive where the hafnia's side is positive.\nFrom the stack with no layer, the shift would be −0.01 ± 0.08 V. The check against measurements didn't settle which zero is better.\nFormal ionic charges on the same atoms, with no electronic screening, would give −0.16 ± 0.46 V from the blank.\nIn 4 of the cells, HSE06 at fixed atoms moves the shift by −0.07 ± 0.04 V. That isn't included.\nNo measured shift was compared for V.\nNo measured shift was compared for W.\nV: effective coordination number 3.8, with V–O bonds of 1.72 Å. Of its oxygens, 18% also bind Si and 54% Hf. Its depths have a standard deviation of 2.1 Å.\nW: effective coordination number 4.5, with W–O bonds of 1.83 Å. Of its oxygens, 11% also bind Si and 58% Hf. Its depths have a standard deviation of 1.8 Å.\nAgainst the stack with no layer, Si–O–Si bridges change by +1.0 ± 0.2 a cell, and oxygens on just one Si by −1.8 ± 0.3. Against the blank, whose HfO₂ itself opens about two bridges, they change by +3.0 ± 0.2 and −5.8 ± 0.3.\nCells with an O–O bond: 1.\nIn 30 of the 110 cells in the mean, cutting 3 bonds or fewer would part the two films. The other 80 have a mean shift of −0.28 ± 0.09 V.\nThe outermost cations' strongest Bragg peak has a median of 1.00 in the hafnia and 0.58 in the silica.\nThickness added to the stack with no layer: +3.79 ± 0.03 Å. The melt was held 3.58 Å taller, by an assumed 49.3 Å³ for each added cation with its oxygen, so this thickness mostly repeats an input.\nGap of the whole slab: 2.95 ± 0.06 eV, against 5.11 in the blank. It is r²SCAN's mean of 1.83 eV, plus the 1.12 eV that HSE06 adds in 4 of the cells.\nIn r²SCAN the highest filled state lies 94% on O, with 42% in the two unmelted outer layers. In r²SCAN the lowest empty state lies 71% on V, 25% on O, with 0% in the two unmelted outer layers. A state's shares are as our DFT code divides it among the atoms, and another division would give other shares.\nEnergy to take in a cation from V₂O₅ (space group 59, relaxed in r²SCAN in VASP) and WO₃ (space group 14, relaxed in r²SCAN in VASP): −0.10 ± 0.03 eV. It includes what the fast quench leaves in the glass.\nr²SCAN's root mean square force on the melted atoms was 0.20 eV/Å before it relaxed them. The largest force left in a cell has a median of 0.11 eV/Å, and is at most 2.28.", "run_times": ["melt and quench of 2 cells with the learned potential PET-MAD, 64 runs (173 atoms): 3,516 to 6,441 s each on 4 vCPUs (AMD EPYC).", "r²SCAN relaxation in our DFT code, 128 runs (173 atoms): 107 to 1,546 s each on 16 vCPUs (AMD EPYC, Intel Xeon).", "HSE06 single point in our DFT code, 4 runs (173 atoms): 647 to 3,188 s each on 16 vCPUs (AMD EPYC, Intel Xeon)."]}